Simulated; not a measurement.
{"formula": "BaTi(BO3)2", "space_group": "R-3", "property": "electric field gradients and quadrupole couplings", "method": {"name": "r²SCAN", "program": "dft", "known_error": "In our tests on 74 crystals, 83 quadrupole couplings of various elements lay typically 10% from the measured ones, and within 25% four times in five, though small ones can be far off."}, "notes": ["The gradients are for atoms at rest. Vzz is the tensor's principal value of largest size. A coupling is the size of eQVzz/h, for the isotope's tabulated quadrupole moment Q (Stone, IAEA, INDC(NDS)-0833, 2021).", "The remaining notes are on the crystal's structure and ground state.", "The gap in r²SCAN is typically 20 to 30% too narrow, by our tests."], "caution": "Some of these results are doubtful; see the notes after them.", "structure": {"cell": {"a": 5.038, "c": 16.428}, "sites": [["Ba", "3a", 0, 0, 0], ["Ti", "3b", 0, 0, 0.5], ["B", "6c", 0, 0, 0.2338], ["O", "18f", 0.0239, 0.4667, 0.9034]], "relaxed_in": "r²SCAN", "starting_structure": "a measured one from the Crystallography Open Database"}, "values": {"sites": {"Ba": {"Vzz_1e21_V_per_m2": 3.35, "asymmetry": 0.0, "isotope": "137Ba", "quadrupole_coupling_size_MHz": 19.1, "highest_NQR_line_MHz": 9.57}, "Ti": {"Vzz_1e21_V_per_m2": 0.75, "asymmetry": 0.0, "isotope": "49Ti", "quadrupole_coupling_size_MHz": 4.49, "highest_NQR_line_MHz": 0.962}, "B": {"Vzz_1e21_V_per_m2": 2.71, "asymmetry": 0.0, "Vzz_axis": "along c", "isotope": "11B", "quadrupole_coupling_size_MHz": 2.66, "highest_NQR_line_MHz": 1.33}, "O": {"Vzz_1e21_V_per_m2": -5.78, "asymmetry": 0.96, "isotope": "17O", "quadrupole_coupling_size_MHz": 3.58, "highest_NQR_line_MHz": 0.953}}}, "ground_state": {"method": "r²SCAN", "program": "dft", "energy_above_hull_meV_per_atom": 0, "magnetic_order": "none"}, "notes_on_the_results": {"notes": ["By Löwdin's projections, B's p orbital along the axis of Vzz holds 0.52 electrons, and the two across it 0.64 each on average. These counts move charge from anions to cations, so they compare only between sites with like neighbours, and to about 0.03 electron. So small an imbalance says little about the gradient.", "Where the asymmetry is near 1, Vzz's sign and axis say little."]}, "run_times": {"this_property": ["r²SCAN single point with electric field gradients (10 atoms, 400 k-points): 4 s on 4 vCPUs (AMD EPYC).", "r²SCAN single point (10 atoms, 400 k-points): 14 s on 4 vCPUs (AMD EPYC).", "Together these used 72 vCPU-seconds."]}}